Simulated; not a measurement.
{"formula": "RhPt4", "space_group": "R-3m", "property": "magnetic ordering temperature, exchange couplings and magnons", "method": {"name": "r²SCAN linear response, with a classical Monte Carlo", "program": "The DFT code and UppASD 6.0.2"}, "notes": ["The spins are turned slightly, with all the electrons free to relax, and the energy is mapped on E = −Σ J e·e over pairs of unit vectors, so a positive J favours parallel spins.", "The model leaves out anisotropy, which can hold a collinear order against a small gain.", "The Curie–Weiss temperature is much rougher than an ordering temperature, and can have the wrong sign where couplings compete.", "A coupling's neighbours are the number of such pairs that an atom of its first site has, on average.", "An element's sites are numbered as they come in the structure.", "The values leave out spin–orbit coupling.", "The remaining notes are on the crystal's structure and ground state.", "Another structure of this formula, one from Alexandria in space group I4/m, lies 10 meV per atom below the crystal.", "The magnetic orders were compared without spin–orbit coupling, which is strong on Rh, and can change which is lowest.", "r²SCAN can give a metal moments that are too large, or that the real one lacks, and can choose the wrong order."], "caution": "Some of these results are doubtful; see the notes after them.", "structure": {"cell": {"a": 2.766, "c": 34.095}, "sites": [["Rh", "3a", 0, 0, 0], ["Pt", "6c", 0, 0, 0.2006], ["Pt", "6c", 0, 0, 0.398]], "relaxed_in": "r²SCAN", "starting_structure": "a calculated one from the Alexandria database"}, "values": {"neel_temperature_K": null, "mean_field_temperature_K": null, "curie_weiss_temperature_K": 661, "model_keeps_the_order": false, "magnon_bandwidth_meV": null, "mean_spins_with_what_they_induce_μB": {"Rh": 1.15, "Pt2": 0.54}, "chief_couplings": [{"pair": "Rh–Pt2", "distance_Å": 2.72, "neighbours": 6, "spins": "parallel", "J_meV": 16.7}, {"pair": "Rh–Pt2", "distance_Å": 3.88, "neighbours": 6, "spins": "parallel", "J_meV": -2.3}, {"pair": "Rh–Pt2", "distance_Å": 4.77, "neighbours": 12, "spins": "parallel", "J_meV": 1.8}, {"pair": "Rh–Rh", "distance_Å": 2.77, "neighbours": 6, "spins": "parallel", "J_meV": 24.3}, {"pair": "Rh–Rh", "distance_Å": 4.79, "neighbours": 6, "spins": "parallel", "J_meV": 3.4}, {"pair": "Rh–Rh", "distance_Å": 5.53, "neighbours": 6, "spins": "parallel", "J_meV": -4.4}, {"pair": "Rh–Rh", "distance_Å": 13.89, "neighbours": 6, "spins": "opposed", "J_meV": 1.4}, {"pair": "Pt2–Pt2", "distance_Å": 2.77, "neighbours": 6, "spins": "parallel", "J_meV": 7.9}]}, "ground_state": {"method": "r²SCAN", "program": "dft", "energy_above_hull_meV_per_atom": 10, "magnetic_order": "antiferromagnetic", "kind_of_order_is_decided_in_this_method": false}, "notes_on_the_results": {"notes": ["In this calculation it is a metal. The moment on Pt1 (0.10 μB) counts as induced, and not as a spin. Induced moments are by Hirshfeld's partitioning.", "All of one atom's couplings add up to: Rh +230, Pt2 +111 meV. In such a sum each counts as positive where it favours this order. The model fades them out between 12 and 24 Å, and each sum is of the faded ones, though the chief couplings are given whole. In the model, parallel spins lie 0.16 meV per spin below this order, with the structure held.", "Cooled in UppASD, the model ends in another collinear order, 0.15 meV per spin below this order. That gain is 0.2% of the cooled state's energy. In that state the Rh–Rh pairs at 12.74 Å that are opposed in this order have a mean cosine of +1.00, and the Rh–Rh pairs at 13.89 Å that are opposed in this order have a mean cosine of +1.00.", "In a classical Monte Carlo (UppASD) the cooled state orders at 361 K, against 666 K in mean field. Since that state isn't the collinear order that was calculated, neither of its temperatures is given as a value. Couplings from small turns may not hold so far from the calculated order, so they suggest only that turning some spins would lower it. In one direction its order has next to no stiffness, since its layers or chains are hardly coupled or since couplings cancel, and a lone layer or chain of such spins never quite orders. So the Monte Carlo's figure is only an estimate: the temperature at which the order spreads across the finite sample that was simulated, or across one of its layers. Whether and where the real crystal orders would depend on its anisotropy and on quantum fluctuations, which are left out.", "The response is on a k-mesh of 784 points, with a smearing of 0.1 eV.", "A metal's distant couplings converge slowly. In our test on 142 metals of up to 16 atoms, by the force theorem, a k-mesh 1.5 times as fine, with the couplings faded out by 36 Å, changed the mean-field temperature by a median 1%. It changed those stiffnesses and magnon speeds that we would give as values by a median 3%, and one in ten by over 14%, and it reversed the order's stability against small turns in 9 of the metals.", "The remaining notes are on the crystal's structure and ground state.", "The magnetic order is undecided, since the lowest states are too close to rank with confidence."]}, "run_times": {"this_property": ["r²SCAN single point (10 atoms, 100 k-points, spin-polarised, light settings): 7 s on 4 vCPUs (Intel Xeon).", "r²SCAN single point with exchange couplings (10 atoms, 784 k-points, spin-polarised): 16 min on 16 vCPUs (Intel Xeon).", "UppASD, classical Heisenberg Monte Carlo temperature scan with the model's ground state (6 spins and 6,916 couplings per cell, supercells of some thousands of spins): 24 min on 4 vCPUs (AMD EPYC).", "Together these used 5.9 vCPU-hours."]}}